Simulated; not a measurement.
{"formula": "Sr4Al6O12S", "space_group": "I-43m", "property": "surface energy and band edges", "of": {"face": "(1 0 0)", "termination": "half a plane of Al, with 2 Sr at 0.60 Å beneath it as cut"}, "method": {"name": "r²SCAN on a slab", "program": "dft"}, "notes": ["The cut leaves half of one plane on each side, and a face that ends in a whole plane can have very different values.", "The cut breaks 14.0 Sr–O (2.47 to 3.07 Å) and 4.7 Al–O (1.75 Å) bonds per nm², for the two new faces together.", "The slab is bare and stoichiometric. A learned potential (PET-OMat) chose its cut and starting positions, from which r²SCAN relaxed it.", "The remaining notes are on the crystal's structure and ground state.", "The gap in r²SCAN is typically 20 to 30% too narrow, by our tests."], "caution": "Some of these results are doubtful; see the notes after them.", "values": {"surface_energy_J_per_m2": null, "ionisation_energy_eV": null, "electron_affinity_eV": null}, "structure": {"cell": {"a": 9.273}, "sites": [["Sr", "8c", 0.1848, 0.1848, 0.1848], ["Al", "12d", 0.25, 0.5, 0], ["O", "24g", 0.1521, 0.1521, 0.4474], ["S", "2a", 0, 0, 0]], "relaxed_in": "r²SCAN", "starting_structure": "a calculated one from the Materials Project", "slab": {"atoms": 69, "thickness_A": 13.9, "surface_cell": {"a": 9.27, "b": 9.27, "gamma": 90.0}}}, "ground_state": {"method": "r²SCAN", "program": "dft", "energy_above_hull_meV_per_atom": 9, "magnetic_order": "none"}, "notes_on_the_results": {"notes": ["More than 3.5 Å below the face, neighbouring atoms move 0.5 Å against each other as the slab relaxes, so it may no longer be a piece of this crystal. So its figures are unreliable, and none is given as a value."], "on_the_method": {"known_error": "None applies, since it gives no value."}}, "run_times": {"this_property": ["The learned potential PET-OMat, first guess at the structure, which DFT may not use (23 atoms): 11 s on 4 vCPUs (AMD EPYC).", "The learned potential PET-OMat, screening and relaxations of candidate slabs, 6 runs: from 83 s (at most 128 atoms, 1 face) to 7.5 min (at most 200 atoms, 1 face) on 16 vCPUs, summing to 19 min.", "r²SCAN single point, 22 runs: from 11 s (23 atoms, 36 k-points) to 9.5 min (138 atoms, 24 k-points, cell with vacuum) on 16 vCPUs (AMD EPYC), summing to 54 min.", "r²SCAN single point, 3 runs (23 atoms): from 18 s to 37 s (both of those: 54 k-points) on 4 vCPUs (AMD EPYC), summing to 79 s.", "r²SCAN relaxation in a fixed cell (69 atoms, 4 k-points, cell with vacuum, 21 steps): 2.5 min on 16 vCPUs (AMD EPYC).", "r²SCAN single point with band energies (23 atoms, 3×3×3 k-mesh, bands at 1 k-point): 12 s on 4 vCPUs (AMD EPYC).", "HSE06 single point with band energies (23 atoms, 3×3×3 k-mesh, bands at 1 k-point): 35 s on 16 vCPUs (AMD EPYC).", "Together these used 20 vCPU-hours.", "These runs were for 8 cuts of its faces together."]}}